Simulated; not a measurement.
{"formula": "Rb2CdO2", "space_group": "Pbcn", "property": "large polarons", "method": {"name": "r²SCAN, by Fröhlich's model and Feynman's solution of it, from the band masses, the Born charges and the vibrations at Γ", "program": "dft", "known_error": "In our tests on six simple semiconductors and halides, the electrons' coupling lay within 20% of the value that follows from measurements in five (listed by Devreese, arXiv:cond-mat/0004497) and was half of it in CuCl (whose measured phonon we took from memory), and holes, edges of d or f bands and compounds of Pb, Bi or Po weren't tested."}, "notes": ["Masses are in electron masses, at the polar phonons' energy from each band edge, and α is the Fröhlich coupling. The model leaves out short-range forces, which can trap a carrier whatever its α.", "Here k is in the reciprocal vectors of the cell that is given.", "The remaining notes are on the crystal's structure and ground state.", "The gap of an oxide of Zn, Cd, In or tetravalent Sn in r²SCAN is often half the real one."], "caution": "The crystal's structure or ground state is in some doubt; see the notes after the results.", "structure": {"cell": {"a": 10.598, "b": 6.373, "c": 6.272}, "sites": [["Rb", "8d", 0.1556, 0.1103, 0.0991], ["Cd", "4c", 0, 0.5356, 0.25], ["O", "8d", 0.0959, 0.3112, 0.4825]], "relaxed_in": "r²SCAN", "starting_structure": "a calculated one from the Materials Project"}, "values": {"electron_frohlich_coupling": 2.62, "electron_polaron_binding_meV": 89, "electron_polaron_mass_m_e": 0.64, "hole_frohlich_coupling": null, "hole_polaron_binding_meV": null, "hole_polaron_mass_m_e": null, "mean_longitudinal_polar_phonon_meV": 33}, "ground_state": {"method": "r²SCAN", "program": "dft", "energy_above_hull_meV_per_atom": 0, "magnetic_order": "none"}, "notes_on_the_results": {"notes": ["ε∞ is 3.43 and ε₀ is 10.2, and 1/ε∞ − 1/ε₀, as a mean over directions, is 0.194. The longitudinal polar modes that screen most lie between 10 and 56 meV. One mean stands for them only roughly.", "Electrons, at Γ: the conductivity mass is 0.38, and α uses ⟨√m⟩² = 0.38. Summed over the polar modes, α is 2.62, and with a mean phonon of 33 meV the length √(ħ/2mω) is 17.5 Å. The polaron is bound by 88.8 meV, and its mass is 0.64.", "Holes, at the zone-boundary point k = (0.5, 0.5, 0): their bands are flat in some direction, so they have no mass, and the model doesn't apply.", "The remaining notes are on the crystal's structure and ground state.", "Learned potentials relaxed some other structures of this formula and put them higher, and DFT didn't calculate them, so one may still be lower."]}, "run_times": {"this_property": ["r²SCAN DFPT Γ-point phonons, permittivity and Born charges with their ground state (20 atoms, 36 k-points, further k-points of its own for the field's response): 84 s on 16 vCPUs (AMD EPYC).", "r²SCAN single point with band energies, 2 runs (20 atoms, 24 k-points, bands at 56 k-points): 12 to 15 s each on 16 vCPUs (AMD EPYC).", "Together these used 30 vCPU-minutes."]}}